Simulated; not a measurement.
{"conductor": "Ru2Si (space group Pnma)", "space_group": "Pnma (62)", "shape": "a free-standing (001) film with both faces ending in Si that, as cut, lies 0.24 Å above the next layer, of Ru", "atoms_in_the_bare_cut's_repeat": "Ru6Si4", "nominal_thickness_nm_at_r²SCAN's_lattice": 0.62, "series": ["The (001) films of Ru2Si (space group Pnma) with both faces ending in Si that, as cut, lies 0.24 Å above the next layer, of Ru", "Conductors' bare films of about 0.7 nm in thickness"], "about": "The ballistic conductance counts the channels that are open along the current, with the atoms at rest. It's the most that this perfect periodic structure could pass, with ideal contacts, and isn't a resistivity: a real line conducts far less once it's longer than a mean free path, and roughness can scatter its surface's states most.", "method": "Plane-wave PAW DFT in VASP, in r²SCAN, PBEsol, RPBE and PBEsol+SOC, at 450 eV, with the datasets Si and Ru_pv, about 15 Å of vacuum and no dipole correction. The structure is r²SCAN's, and in PBEsol and RPBE it's scaled evenly to that method's own bulk volume, without being relaxed again. PBEsol+SOC adds spin–orbit coupling to PBEsol's converged potential, without further self-consistency. The self-consistent run, which gives the work function, has a Gaussian smearing of 0.06 eV, and k-points that span 60 Å or more. In its fixed potential we took the bands and their slopes at 860 k-points in r²SCAN, on a mesh that is 3 times as fine near the Fermi level. Our own script then continued each level linearly across its cell of that mesh, found the chemical potential at 300 K, and averaged the number of open channels over the electrons' energies. The bulk's values are calculated likewise, along the same direction. The nominal thickness is that of a layer that holds the conductor's atoms at the bulk's mean volume for an atom. The excess energy is at 0 K, over as much of the bulk crystal as its atoms make, with the rest as diamond Si. That is a lower bound, as the conductor may form a richer compound before it can stand beside that element. 1 fΩ m² is 10⁻¹⁵ Ω m², and one quantum is 77.5 µS.", "structure_found_by": "It's a flat cut through the crystal. It keeps r²SCAN's bulk lattice along its plane, in the shortest repeat. PBEsol relaxed all its atoms, both as cut and from a shaken start with no symmetry. The shaken one ended no lower, to within 5 meV, so r²SCAN then relaxed the other. Longer repeats and other packings weren't searched, so it needn't be the lowest form, and a real film might reconstruct or break up. r²SCAN's relaxation has 0.1 eV of smearing, and k-points that span 40 Å or more. With those it also tried a start with parallel moments and one with mixed signs. No moment of 0.1 μB stayed that lowers the cell by 3 meV, so the final runs start with no spin.", "tests": "Our sums gave free electrons' exact conductance within 1% in one, two and three dimensions, but they can miscount at a node or a small gap, usually upwards, unless the mesh there is very fine. Several metals' bulk conductances are within about 1% of those that a second code, our DFT code, gave by another method, and CoSi's and CuAl2's within 3%. A finer mesh moved most tested bulks' by at most about 1%. In seven films, of Cu, Ru, Mo, NiAl, MoP, CoSi and NbAs, a cutoff of 600 eV, 5 Å more vacuum, denser k-points or a finer mesh for the bands moved r²SCAN's conductance by at most 1.1%, its excess energy by 0.4% and its work function by 0.03 eV (0.7%). ", "lab_check": "The conductance hasn't been checked against measurements. The work functions missed our check, on 24 clean faces of ten elements, in films of 1.5 nm or more, against Derry, Kern and Worth's recommended values (as arXiv:1902.07811 quotes them). On average r²SCAN's were 0.28 eV (5.9%) off, PBEsol's 0.20 eV (4.2%) and RPBE's 0.41 eV (8.7%), mostly too low, where our mark was 5%. Their changes between faces were 38 to 43% off, against a mark of 35%, though about 89% had the right sign.", "results": {"r²SCAN": {"ballistic_conductance_along": {"[010]": {"in_quanta_of_2e2_over_h_per_nm_of_width": 4.78, "per_area_of_the_cross_section_per_fOhm_m2": 0.601, "the_bulk's_per_fOhm_m2": 0.754, "over_the_bulk's": 0.798, "quanta_with_the_chemical_potential_shifted_by_eV": {"-0.2": 5.25, "-0.1": 4.53, "+0.1": 5.61, "+0.2": 6.5}, "conductivity_over_the_bulk's_if_all_states_had_one_lifetime": 0.692}, "[100]": {"in_quanta_of_2e2_over_h_per_nm_of_width": 4.85, "per_area_of_the_cross_section_per_fOhm_m2": 0.609, "the_bulk's_per_fOhm_m2": 0.501, "over_the_bulk's": 1.22, "quanta_with_the_chemical_potential_shifted_by_eV": {"-0.2": 4.71, "-0.1": 4.3, "+0.1": 5.85, "+0.2": 6.07}, "conductivity_over_the_bulk's_if_all_states_had_one_lifetime": 1.68}}, "density_of_states_at_the_chemical_potential_per_eV_and_atom_of_the_conductor": 0.59, "the_bulk's_density_of_states": 0.721, "work_function_eV": 4.5, "excess_energy_eV_per_atom": 0.501, "excess_energy_per_nominal_surface_J_m2": 1.9}, "PBEsol": {"lengths_scaled_by": 0.9958, "ballistic_conductance_along": {"[010]": {"in_quanta_of_2e2_over_h_per_nm_of_width": 5.03, "per_area_of_the_cross_section_per_fOhm_m2": 0.635, "the_bulk's_per_fOhm_m2": 0.751, "over_the_bulk's": 0.846, "quanta_with_the_chemical_potential_shifted_by_eV": {"-0.2": 5.76, "-0.1": 4.77, "+0.1": 6.19, "+0.2": 6.63}, "conductivity_over_the_bulk's_if_all_states_had_one_lifetime": 0.703}, "[100]": {"in_quanta_of_2e2_over_h_per_nm_of_width": 5.05, "per_area_of_the_cross_section_per_fOhm_m2": 0.638, "the_bulk's_per_fOhm_m2": 0.515, "over_the_bulk's": 1.24, "quanta_with_the_chemical_potential_shifted_by_eV": {"-0.2": 5.27, "-0.1": 4.38, "+0.1": 6.11, "+0.2": 6.11}, "conductivity_over_the_bulk's_if_all_states_had_one_lifetime": 1.48}}, "density_of_states_at_the_chemical_potential_per_eV_and_atom_of_the_conductor": 0.69, "the_bulk's_density_of_states": 0.737, "work_function_eV": 4.55, "excess_energy_eV_per_atom": 0.546, "excess_energy_per_nominal_surface_J_m2": 2.09}, "RPBE": {"lengths_scaled_by": 1.0103, "ballistic_conductance_along": {"[010]": {"in_quanta_of_2e2_over_h_per_nm_of_width": 4.89, "per_area_of_the_cross_section_per_fOhm_m2": 0.608, "the_bulk's_per_fOhm_m2": 0.739, "over_the_bulk's": 0.823, "quanta_with_the_chemical_potential_shifted_by_eV": {"-0.2": 5.68, "-0.1": 4.7, "+0.1": 6.05, "+0.2": 6.53}, "conductivity_over_the_bulk's_if_all_states_had_one_lifetime": 0.696}, "[100]": {"in_quanta_of_2e2_over_h_per_nm_of_width": 4.9, "per_area_of_the_cross_section_per_fOhm_m2": 0.609, "the_bulk's_per_fOhm_m2": 0.5, "over_the_bulk's": 1.22, "quanta_with_the_chemical_potential_shifted_by_eV": {"-0.2": 5.02, "-0.1": 4.24, "+0.1": 5.95, "+0.2": 5.96}, "conductivity_over_the_bulk's_if_all_states_had_one_lifetime": 1.54}}, "density_of_states_at_the_chemical_potential_per_eV_and_atom_of_the_conductor": 0.712, "the_bulk's_density_of_states": 0.802, "work_function_eV": 4.36, "excess_energy_eV_per_atom": 0.431, "excess_energy_per_nominal_surface_J_m2": 1.6}, "PBEsol+SOC": {"lengths_scaled_by": 0.9958, "ballistic_conductance_along": {"[010]": {"in_quanta_of_2e2_over_h_per_nm_of_width": 4.87, "per_area_of_the_cross_section_per_fOhm_m2": 0.615, "the_bulk's_per_fOhm_m2": 0.728, "over_the_bulk's": 0.844, "quanta_with_the_chemical_potential_shifted_by_eV": {"-0.2": 5.07, "-0.1": 4.7, "+0.1": 5.93, "+0.2": 6.41}, "conductivity_over_the_bulk's_if_all_states_had_one_lifetime": 0.675}, "[100]": {"in_quanta_of_2e2_over_h_per_nm_of_width": 4.73, "per_area_of_the_cross_section_per_fOhm_m2": 0.597, "the_bulk's_per_fOhm_m2": 0.491, "over_the_bulk's": 1.22, "quanta_with_the_chemical_potential_shifted_by_eV": {"-0.2": 4.12, "-0.1": 3.97, "+0.1": 5.74, "+0.2": 5.8}, "conductivity_over_the_bulk's_if_all_states_had_one_lifetime": 1.38}}, "density_of_states_at_the_chemical_potential_per_eV_and_atom_of_the_conductor": 0.713, "the_bulk's_density_of_states": 0.729}}, "agreement_on_the_conductance_per_area": {"[010]": {"range_across_methods_as_percent_of_their_mean": 6, "it_is": "below the bulk's in every method"}, "[100]": {"range_across_methods_as_percent_of_their_mean": 7, "it_is": "above the bulk's in every method"}}, "inside_the_film": {"about": "In r²SCAN. The shares of the conductance along [010] weigh each state by its projections on the atoms' spheres, which favour d orbitals.", "layers": 10, "spacings_of_the_top_layers_in_the_bulk_and_here_A": [[0.239, 0.106], [0.967, 0.841], [0.239, 0.524]], "percent_of_the_conductance_by_layer_from_the_top": [["Si", 2.0], ["Ru", 19.7], ["Ru", 13.5], ["Si", 1.0], ["Ru", 13.7], ["Ru", 13.7], ["Si", 1.0], ["Ru", 13.5], ["Ru", 19.7], ["Si", 2.0]]}, "structure_in_r²SCAN": {"repeat_A": [[4.0088, 0.0, 0.0], [0.0, 5.2693, 0.0]], "currents'_directions": {"[010]": [1.0, 0.0, 0.0], "[100]": [0.0, -1.0, 0.0]}, "atoms_A": [["Si", 3.007, 1.668, 7.617], ["Ru", 3.007, -1.047, 7.723], ["Ru", 5.011, 0.899, 8.564], ["Si", 5.011, 3.806, 9.088], ["Ru", 3.007, 2.503, 9.848], ["Ru", 3.007, -0.132, 10.252], ["Si", 5.011, 1.171, 11.012], ["Ru", 5.011, 3.534, 11.536], ["Ru", 3.007, 1.588, 12.377], ["Si", 3.007, -0.966, 12.483]]}, "run_times": ["r²SCAN relaxation of a bulk crystal, in VASP, 4 runs (2 to 12 atoms): 14 to 677 s each on 16 vCPUs (AMD EPYC, Intel Xeon).", "r²SCAN bands of a bulk crystal, in VASP (12 atoms): 1,125 s on 32 vCPUs (AMD EPYC).", "PBEsol relaxation of a bulk crystal, in VASP, which ended unfinished (12 atoms): 530 s on 16 vCPUs (Intel Xeon).", "PBEsol relaxation of a bulk crystal, in VASP, 3 runs (2 to 12 atoms): 5 to 168 s each on 16 vCPUs (AMD EPYC, Intel Xeon).", "PBEsol bands of a bulk crystal, in VASP (12 atoms): 835 s on 32 vCPUs (AMD EPYC).", "RPBE relaxation of a bulk crystal, in VASP, 4 runs (2 to 12 atoms): 10 to 547 s each on 16 vCPUs (AMD EPYC, Intel Xeon).", "RPBE bands of a bulk crystal, in VASP (12 atoms): 898 s on 32 vCPUs (Intel Xeon).", "PBEsol bands with spin–orbit coupling of a bulk crystal, in VASP (12 atoms): 3,852 s on 32 vCPUs (AMD EPYC).", "PBEsol relaxation of a film, in VASP, 2 runs (10 atoms): 153 to 300 s each on 16 vCPUs (AMD EPYC, Intel Xeon).", "r²SCAN relaxation of a film, in VASP (10 atoms): 791 s on 16 vCPUs (AMD EPYC).", "r²SCAN single point of a film, in VASP, 2 runs (10 atoms): 481 to 540 s each on 16 vCPUs (AMD EPYC).", "r²SCAN bands of a film, in VASP (10 atoms): 5,755 s on 16 vCPUs (AMD EPYC).", "r²SCAN single point of a bulk crystal, in VASP, 2 runs (2 to 12 atoms): 27 to 539 s each on 16 vCPUs (AMD EPYC, Intel Xeon).", "PBEsol bands of a film, in VASP (10 atoms): 2,626 s on 16 vCPUs (AMD EPYC).", "PBEsol single point of a bulk crystal, in VASP, 2 runs (2 to 12 atoms): 9 to 539 s each on 16 vCPUs (AMD EPYC, Intel Xeon).", "RPBE bands of a film, in VASP (10 atoms): 2,276 s on 16 vCPUs (AMD EPYC).", "RPBE single point of a bulk crystal, in VASP, 2 runs (2 to 12 atoms): 9 to 543 s each on 16 vCPUs (AMD EPYC, Intel Xeon).", "PBEsol bands with spin–orbit coupling of a film, in VASP (10 atoms): 11,282 s on 16 vCPUs (AMD EPYC)."]}